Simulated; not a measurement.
{"series": "CHNC(CH3)NCH* → CHNC(CH3)NC* + H*, on the clean faces of conductors", "what_changes": "the face", "about": "These values are gathered from the members' own records, and the series may have further members that aren't given here. A pair of members is compared in the methods that have both. The methods disagree on it if two put it in opposite orders, each by more than any stated margin, and it's otherwise too close to tell if one is within that margin. Signs are counted likewise. A percentage is null where the mean size is within the margin. Agreement between methods doesn't show that they're right.", "quantities": [{"quantity": "the reaction's energy, in eV", "methods_and_checks": ["Plane-wave PAW DFT. rev-vdW-DF2 made the structures and vibrations, from starts that learned potentials proposed, and r²SCAN+rVV10, optB88-vdW and RPBE are single points on those structures. optB88-vdW is close kin to rev-vdW-DF2, so their agreement shows little, and RPBE has no dispersion, so it binds large fragments too weakly. A star marks what is adsorbed. Each fragment is alone in its cell on a clean face, where a film that grows is crowded and rough. Energies are electronic, with no zero-point energy unless they say so. Against 9 binding energies of H, O and small molecules on Ru, Rh and Ir, derived from measurements, the mean absolute error was 0.33 eV (29% of the mean size) in rev-vdW-DF2, 0.49 (43%) in r²SCAN+rVV10, 0.33 (29%) in optB88-vdW and 0.29 (25%) in RPBE. In rev-vdW-DF2, all of them were too strong. RPBE's error is mostly that of NH₃ and two alkanes, which it binds too weakly or not at all. In rev-vdW-DF2, 7 differences between them of over 0.2 eV (0.61 on average) were 25% off, and 100% had the right sign. So rev-vdW-DF2 missed our pass mark (0.2 eV and 25%, with differences under 50% off and 85% right in sign). Trends between faces are barely tested. No measured case had a halogen, a precursor or a large ligand, or was on Mo or a compound."], "members": [{"member": "CoAl(110)", "rev-vdW-DF2": -0.46, "r²SCAN+rVV10": -0.47, "optB88-vdW": -0.45, "RPBE": -0.74}, {"member": "RuAl(110)", "rev-vdW-DF2": -0.58, "r²SCAN+rVV10": -0.69, "optB88-vdW": -0.58, "RPBE": -0.77}], "agreement": {"margin": 0.05, "all methods but RPBE": {"on_each_member's_sign": {"agree": 2, "disagree": 0}, "on_each_pair's_order": {"agree": 1, "disagree": 0}}, "all methods": {"on_each_member's_sign": {"agree": 2, "disagree": 0}, "on_each_pair's_order": {"agree": 0, "disagree": 0, "too_close_to_tell": 1}}, "r²SCAN+rVV10 against rev-vdW-DF2": {"on_each_member's_sign": {"agree": 2, "disagree": 0}, "on_each_pair's_order": {"agree": 1, "disagree": 0}, "mean_difference": -0.06, "mean_absolute_difference_as_percent_of_the_mean_size": 11.5, "mean_absolute_difference_in_changes_between_members_as_percent_of_their_mean_size": 83.3}, "optB88-vdW against rev-vdW-DF2": {"on_each_member's_sign": {"agree": 2, "disagree": 0}, "on_each_pair's_order": {"agree": 1, "disagree": 0}, "mean_difference": 0.005, "mean_absolute_difference_as_percent_of_the_mean_size": 1.0, "mean_absolute_difference_in_changes_between_members_as_percent_of_their_mean_size": 8.3}, "RPBE against rev-vdW-DF2": {"on_each_member's_sign": {"agree": 2, "disagree": 0}, "on_each_pair's_order": {"agree": 0, "disagree": 0, "too_close_to_tell": 1}, "mean_difference": -0.235, "mean_absolute_difference_as_percent_of_the_mean_size": 45.2, "mean_absolute_difference_in_changes_between_members_as_percent_of_their_mean_size": 75.0}}}, {"quantity": "the barrier, as the rise from the reactants to the highest of them, the top and the products, in eV", "methods_and_checks": ["Plane-wave PAW DFT. rev-vdW-DF2 made the structures and vibrations, from starts that learned potentials proposed, and r²SCAN+rVV10, optB88-vdW and RPBE are single points on those structures. optB88-vdW is close kin to rev-vdW-DF2, so their agreement shows little, and RPBE has no dispersion, so it binds large fragments too weakly. A star marks what is adsorbed. Each fragment is alone in its cell on a clean face, where a film that grows is crowded and rough. Energies are electronic, with no zero-point energy unless they say so. Against 15 barriers of small molecules on Ru, Rh, Ir and NiAl, derived from measurements (three are those of functionals that match molecular beams, one of them RPBE), the mean absolute error was 0.41 eV (46% of the mean size) in rev-vdW-DF2, 0.50 (55%) in r²SCAN+rVV10, 0.35 (39%) in optB88-vdW and 0.16 (18%) in RPBE. On average rev-vdW-DF2 put the 7 from the gas 0.56 eV (77%) too low, the 5 splittings on the surface 0.29 eV (31%) too low and the 3 recombinations 0.28 eV (22%) too high. In rev-vdW-DF2, 29 differences between them of over 0.2 eV (0.87 on average) were 58% off, and 86% had the right sign. So rev-vdW-DF2 missed our pass mark (0.2 eV and 25%, with differences under 50% off and 85% right in sign). RPBE met it. Trends between faces are barely tested. No measured case had a halogen, a precursor or a large ligand, or was on Mo or a silicide."], "members": [{"member": "CoAl(110)", "rev-vdW-DF2": 0.33, "r²SCAN+rVV10": 0.39, "optB88-vdW": 0.33, "RPBE": 0.18}, {"member": "RuAl(110)", "rev-vdW-DF2": 0.33, "r²SCAN+rVV10": 0.34, "optB88-vdW": 0.33, "RPBE": 0.16}], "agreement": {"margin": 0.05, "all methods but RPBE": {"on_each_member's_sign": {"agree": 2, "disagree": 0}, "on_each_pair's_order": {"agree": 0, "disagree": 0, "too_close_to_tell": 1}}, "all methods": {"on_each_member's_sign": {"agree": 2, "disagree": 0}, "on_each_pair's_order": {"agree": 0, "disagree": 0, "too_close_to_tell": 1}}, "r²SCAN+rVV10 against rev-vdW-DF2": {"on_each_member's_sign": {"agree": 2, "disagree": 0}, "on_each_pair's_order": {"agree": 0, "disagree": 0, "too_close_to_tell": 1}, "mean_difference": 0.035, "mean_absolute_difference_as_percent_of_the_mean_size": 10.6, "mean_absolute_difference_in_changes_between_members_as_percent_of_their_mean_size": null}, "optB88-vdW against rev-vdW-DF2": {"on_each_member's_sign": {"agree": 2, "disagree": 0}, "on_each_pair's_order": {"agree": 0, "disagree": 0, "too_close_to_tell": 1}, "mean_difference": 0.0, "mean_absolute_difference_as_percent_of_the_mean_size": 0.0, "mean_absolute_difference_in_changes_between_members_as_percent_of_their_mean_size": null}, "RPBE against rev-vdW-DF2": {"on_each_member's_sign": {"agree": 2, "disagree": 0}, "on_each_pair's_order": {"agree": 0, "disagree": 0, "too_close_to_tell": 1}, "mean_difference": -0.16, "mean_absolute_difference_as_percent_of_the_mean_size": 48.5, "mean_absolute_difference_in_changes_between_members_as_percent_of_their_mean_size": null}}}]}